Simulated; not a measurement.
{"formula": "C17H13NO3", "space_group": "P-1", "property": "relaxed structure and formation energy", "method": {"name": "r²SCAN+rVV10", "program": "dft", "known_error": "On molecular and organic crystals with hydrogen in our tests, none with a Hubbard U, it put 14 formation energies 0.1 eV per atom below their measured enthalpies, and made volumes 5% too small, on average. Its competing phases and elements may have used any of our builds. Put on one zero, their energies agreed within 0.13 meV per atom in nine of ten, but about one magnetic run in fifty ended in another state."}, "notes": ["The hull is built from a list of measured and predicted phases of these elements, in the same method. Most of those were relaxed by a learned potential and then loosely by DFT, which in a few left the potential's cell as it was.", "The formation energy leaves out zero-point energy, which matters with so much hydrogen.", "The cohesive energy is relative to free atoms, and not to free molecules.", "An organic compound can lie far above the hull and still keep, since its bonds change only over high barriers.", "The groups are judged by their atoms' distances, and leave out bonds to metals.", "A label such as C1 counts that element's sites, in the structure's order.", "The formation energy is relative to graphite, H₂ molecules, O₂ molecules and N₂ molecules.", "Our list of phases has no other structure of this formula, so none was compared.", "In a crystal of molecules, the gap in r²SCAN+rVV10 was typically 35 to 45% narrower than by G₀W₀ in our tests."], "caution": "Some of these results are doubtful; see the notes after them.", "values": {"formation_energy_eV_per_atom": -0.173, "energy_above_hull_meV_per_atom": 192, "cohesive_energy_eV_per_atom": 5.31, "band_gap_eV": 2.99, "gap_is_direct": true, "least_direct_gap_eV": 2.99, "density_g_per_cm3": 1.51, "volume_Å3_per_atom": 9.06, "magnetic_order": "none", "covalent_groups_of_non_metals_per_formula_unit": {"C17H13NO3": 1}, "dimensions_of_bonding": 0, "is_polar": false, "nearest_neighbours_Å": {"C–H": 1.08, "C–O": 1.22, "C–N": 1.36, "C–C": 1.38}, "neighbours": {"C1": "2 O at 1.22 and 1.36 Å and 1 C at 1.47 Å", "C2, C4, C10, C11, C12, C14, C16 and C17": "1 H at 1.08 to 1.09 Å and 2 C at 1.38 to 1.40 Å (C–C–C 117 to 122°)", "C3, C8 and C13": "3 C at 1.38 to 1.50 Å", "C5": "1 O at 1.22 Å, 1 N at 1.36 Å (O–C–N 126°) and 1 C at 1.56 Å", "C6": "1 O at 1.45 Å and 3 C (1 at 1.50, 1 at 1.52 and 1 at 1.56 Å)", "C7": "3 H at 1.09 Å and 1 N at 1.45 Å", "C9": "2 C at 1.38 and 1.40 Å and 1 N at 1.40 Å", "C15": "2 H at 1.09 and 1.10 Å (107° apart) and 2 C at 1.50 and 1.52 Å (C–C–C 111°)", "H1, H2, H3, H4, H5, H6, H7, H8, H9, H10, H11, H12 and H13": "1 C at 1.08 to 1.10 Å", "O1": "2 C at 1.36 and 1.45 Å (121° apart)", "O2 and O3": "1 C at 1.22 Å", "N": "3 C (1 at 1.36, 1 at 1.40 and 1 at 1.45 Å)"}, "lowest_mixture_of_other_formulas": [{"formula": "C", "share_of_atoms": 0.471}, {"formula": "NH3·H2O", "space_group": "Pbca", "share_of_atoms": 0.206, "formation_energy_eV_per_atom": -0.675}, {"formula": "H2O", "space_group": "R-3", "share_of_atoms": 0.176, "formation_energy_eV_per_atom": -1.067, "structure_is_from": "the Materials Project"}, {"formula": "CH4", "space_group": "I-43m", "share_of_atoms": 0.147, "formation_energy_eV_per_atom": -0.258, "structure_is_from": "the Materials Project"}], "energy_above_that_mixture_meV_per_atom": 192}, "structure": {"cell": {"a": 7.256, "b": 8.297, "c": 10.301, "alpha": 85.98, "beta": 85.55, "gamma": 87.19}, "sites": [["C", "2i", 0.0227, 0.3559, 0.4056], ["C", "2i", 0.0567, 0.8518, 0.4179], ["C", "2i", 0.115, 0.7403, 0.5154], ["C", "2i", 0.1845, 0.9445, 0.3431], ["C", "2i", 0.1841, 0.7232, 0.8382], ["C", "2i", 0.209, 0.576, 0.7514], ["C", "2i", 0.1901, 0.7646, 0.075], ["C", "2i", 0.2485, 0.439, 0.8492], ["C", "2i", 0.251, 0.5002, 0.9718], ["C", "2i", 0.2824, 0.2762, 0.8339], ["C", "2i", 0.2914, 0.4026, 0.0812], ["C", "2i", 0.3214, 0.1746, 0.9433], ["C", "2i", 0.3026, 0.7203, 0.5382], ["C", "2i", 0.3271, 0.2381, 0.0644], ["C", "2i", 0.3599, 0.5965, 0.6416], ["C", "2i", 0.371, 0.9247, 0.3657], ["C", "2i", 0.43, 0.8129, 0.4626], ["H", "2i", 0.0894, 0.1315, 0.5966], ["H", "2i", 0.1123, 0.7003, 0.1556], ["H", "2i", 0.1359, 0.0323, 0.2693], ["H", "2i", 0.1151, 0.8773, 0.048], ["H", "2i", 0.2769, 0.2276, 0.7395], ["H", "2i", 0.2923, 0.4504, 0.1763], ["H", "2i", 0.3456, 0.0462, 0.9331], ["H", "2i", 0.3596, 0.1583, 0.1482], ["H", "2i", 0.3258, 0.7901, 0.1057], ["H", "2i", 0.3859, 0.4789, 0.5995], ["H", "2i", 0.4727, 0.9979, 0.3092], ["H", "2i", 0.4249, 0.2015, 0.5184], ["H", "2i", 0.489, 0.627, 0.6799], ["O", "2i", 0.0324, 0.5525, 0.6999], ["O", "2i", 0.1477, 0.8631, 0.8012], ["O", "2i", 0.1831, 0.3633, 0.43], ["N", "2i", 0.209, 0.6668, 0.9636]], "relaxed_in": "r²SCAN+rVV10", "before_relaxation": {"source": "a measured one from the Crystallography Open Database", "space_group": "P-1", "cell": {"a": 7.366, "b": 9.025, "c": 10.152, "alpha": 84.57, "beta": 88.91, "gamma": 89.91}, "sites": [["C", "2i", 0.0245, 0.3328, 0.4205], ["C", "2i", 0.0551, 0.8682, 0.4066], ["C", "2i", 0.1116, 0.7589, 0.5012], ["C", "2i", 0.1791, 0.9545, 0.3328], ["C", "2i", 0.2054, 0.7189, 0.8292], ["C", "2i", 0.2126, 0.5909, 0.7373], ["C", "2i", 0.2209, 0.7419, 0.0694], ["C", "2i", 0.2434, 0.4577, 0.8327], ["C", "2i", 0.2507, 0.5024, 0.9592], ["C", "2i", 0.2616, 0.3098, 0.8121], ["C", "2i", 0.2778, 0.4016, 0.0677], ["C", "2i", 0.2877, 0.2069, 0.9193], ["C", "2i", 0.2952, 0.7349, 0.5229], ["C", "2i", 0.2965, 0.2531, 0.0435], ["C", "2i", 0.3519, 0.6141, 0.626], ["C", "2i", 0.3622, 0.9322, 0.353], ["C", "2i", 0.4198, 0.8226, 0.4477], ["H", "2i", 0.0683, 0.1167, 0.6071], ["H", "2i", 0.1221, 0.7067, 0.1269], ["H", "2i", 0.1402, 0.028, 0.2692], ["H", "2i", 0.2034, 0.8454, 0.0413], ["H", "2i", 0.2564, 0.2797, 0.7272], ["H", "2i", 0.2832, 0.4314, 0.1528], ["H", "2i", 0.2992, 0.1065, 0.9073], ["H", "2i", 0.3159, 0.1824, 0.1146], ["H", "2i", 0.333, 0.7293, 0.1159], ["H", "2i", 0.368, 0.5219, 0.5852], ["H", "2i", 0.447, 0.9907, 0.303], ["H", "2i", 0.4566, 0.1922, 0.5391], ["H", "2i", 0.4675, 0.6402, 0.6617], ["O", "2i", 0.0304, 0.5762, 0.6848], ["O", "2i", 0.1825, 0.8501, 0.7944], ["O", "2i", 0.1849, 0.3361, 0.4454], ["N", "2i", 0.2276, 0.6576, 0.9545]]}}, "measured": ["Measured at an unlisted temperature: a = 7.366 Å, b = 9.025 Å, c = 10.152 Å, α = 84.57°, β = 88.91° and γ = 89.91° (Zhou et al., Organic & biomolecular chemistry, 2012; COD 7152301). The relaxed volume is 8.3% smaller. In the measured cell, the relaxed fractional coordinates put the farthest atom 0.72 Å from its measured place."], "notes_on_the_results": {"notes": ["DFT reaches this structure both by itself and after a learned potential has taken the relaxation's first steps. No distortion of lower symmetry was looked for, except any that an order of spins or orbitals brings, so the crystal may be unstable against one.", "The crystal's relaxation moved far from the starting structure.", "Its volume ends 8% smaller and its cell's b ends 8% shorter than in the measured structure from which it began. The calculation leaves out thermal and zero-point expansion.", "The strongest bonds, judged by their lengths, form separate C₁₇H₁₃O₃N groups, and the shortest contact between those is H–H at 2.23 Å. Between atoms other than H it is C–C at 3.12 Å.", "No moments survive from a start with parallel spins.", "The band gap is direct, at the zone-boundary point k = (0, 0.5, 0.5). The valence bands are as high at the zone-boundary point k = (0, 0.5, 0), to within 0.01 eV. Here k is in the reciprocal axes of the conventional cell."]}, "run_times": {"relaxation_and_ground_state": ["The learned potential PET-MAD, first guess at the structure, which DFT may not use (68 atoms): 50 s on 4 vCPUs (AMD EPYC).", "r²SCAN+rVV10 single point, 2 runs (68 atoms, 18 k-points, spin-polarised): 26 to 41 s each on 16 vCPUs (Intel Xeon).", "r²SCAN+rVV10 relaxation, 5 runs (68 atoms): from 8 s (18 k-points, 2 steps) to 54 s (18 k-points, 17 steps) on 16 vCPUs, summing to 1.9 min.", "r²SCAN+rVV10 single point with band energies, 3 runs (68 atoms, 18 k-points): from 9 s (bands at 30 k-points) to 53 s (bands at 95 k-points) on 16 vCPUs, summing to 75 s.", "Together these used 72 vCPU-minutes."]}}